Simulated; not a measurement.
{"formula": "Gd4Au2O9", "space_group": "Pbcn", "property": "altermagnetism and spin splitting", "method": {"name": "r²SCAN", "program": "dft", "known_error": "Its classing of a given order agreed with a second analysis for all 137 antiferromagnets in our tests, so it is as sure as the calculated order and structure."}, "notes": ["The values leave out spin–orbit coupling.", "The remaining notes are on the crystal's structure and ground state.", "The measured crystal that matches it was made under high pressure, and may be only metastable at normal pressure.", "The gap in r²SCAN is typically 20 to 30% too narrow, by our tests.", "r²SCAN can choose the wrong magnetic order, or give one to a crystal that really has none."], "caution": "Some of these results are doubtful; see the notes after them.", "values": {"is_altermagnet": false, "largest_spin_moment_within_a_sphere_μB": 6.86, "best_other_order_less_best_altermagnet_meV_per_magnetic_atom": -0.5}, "structure": {"cell": {"a": 11.771, "b": 5.966, "c": 11.775}, "sites": [["Gd", "8d", 0.011, 0.2411, 0.0904], ["Gd", "8d", 0.1589, 0.1974, 0.764], ["Au", "8d", 0.2283, 0.4192, 0.5107], ["O", "4c", 0, 0.0228, 0.25], ["O", "8d", 0.0758, 0.3873, 0.5886], ["O", "8d", 0.1143, 0.0631, 0.9458], ["O", "8d", 0.1629, 0.4385, 0.3507], ["O", "8d", 0.1972, 0.1268, 0.1594]], "relaxed_in": "r²SCAN", "starting_structure": "a measured one from the Crystallography Open Database"}, "ground_state": {"method": "r²SCAN", "program": "dft", "energy_above_hull_meV_per_atom": 1, "magnetic_order": "antiferromagnetic"}, "notes_on_the_results": {"notes": ["In the calculated order, spins are opposed in all of the Gd1–Gd1 pairs at 3.59 Å and in all of the Gd2–Gd2 pairs at 3.67 Å. An element's sites are numbered as they come in the structure. The real crystal's pattern can be another.", "It isn't an altermagnet, since an inversion takes one spin's atoms to the other's, which makes the two spins' bands the same at every k-point. Of the orders that were searched, the best altermagnet lies within 0.5 meV per Gd of it, which is too close to rank. That compares the best order of each sort on the structure and k-points of the search's rougher runs, and so leaves out what each gains by relaxing."]}}